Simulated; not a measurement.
{"formula": "C15H10N2OS", "space_group": "P-1", "property": "electric field gradients and quadrupole couplings", "method": {"name": "r²SCAN+rVV10", "program": "dft", "known_error": "In our tests on 74 crystals, 83 quadrupole couplings of various elements lay typically 10% from the measured ones, and within 25% four times in five, though small ones can be far off."}, "notes": ["The gradients are for atoms at rest. Vzz is the tensor's principal value of largest size. A coupling is the size of eQVzz/h, for the isotope's tabulated quadrupole moment Q (Stone, IAEA, INDC(NDS)-0833, 2021). A site's number counts its element's sites in the structure's order.", "Our tests had no ²H, and no ¹⁴N in a molecule. Where water or a CH₃, NH₃ or NH₄ group turns, a measured coupling is an average, and can be far smaller.", "The remaining notes are on the crystal's structure and ground state.", "In a crystal of molecules, the gap in r²SCAN+rVV10 was typically 35 to 45% narrower than by G₀W₀ in our tests."], "caution": "Some of these results are doubtful; see the notes after them.", "structure": {"cell": {"a": 7.4, "b": 8.389, "c": 11.307, "alpha": 99.73, "beta": 94.16, "gamma": 116}, "sites": [["C", "2i", 0.0223, 0.0698, 0.3328], ["C", "2i", 0.0437, 0.2788, 0.5167], ["C", "2i", 0.1345, 0.1926, 0.4452], ["C", "2i", 0.1526, 0.3991, 0.6278], ["C", "2i", 0.1676, 0.5846, 0.8607], ["C", "2i", 0.1842, 0.4612, 0.9243], ["C", "2i", 0.2359, 0.7664, 0.9165], ["C", "2i", 0.2315, 0.2309, 0.0609], ["C", "2i", 0.2703, 0.5234, 0.0469], ["C", "2i", 0.3198, 0.8244, 0.0398], ["C", "2i", 0.3356, 0.2242, 0.4842], ["C", "2i", 0.3384, 0.7056, 0.1049], ["C", "2i", 0.3519, 0.431, 0.6662], ["C", "2i", 0.4302, 0.1381, 0.4118], ["C", "2i", 0.4415, 0.3444, 0.5957], ["H", "2i", 0.1118, 0.7504, 0.5147], ["H", "2i", 0.0699, 0.1585, 0.0215], ["H", "2i", 0.1267, 0.3199, 0.8788], ["H", "2i", 0.2236, 0.8599, 0.8649], ["H", "2i", 0.2602, 0.1695, 0.1328], ["H", "2i", 0.3227, 0.2254, -0.0099], ["H", "2i", 0.375, 0.9653, 0.0857], ["H", "2i", 0.4055, 0.7527, 0.2002], ["H", "2i", 0.4371, 0.5219, 0.7524], ["H", "2i", 0.4039, 0.6294, 0.3733], ["O", "2i", 0.2875, 0.4147, 0.1185], ["N", "2i", 0.0673, 0.0306, 0.7587], ["N", "2i", 0.4887, 0.9295, 0.6464], ["S", "2i", 0.0299, 0.5059, 0.7105]], "relaxed_in": "r²SCAN+rVV10", "starting_structure": "a measured one from the Crystallography Open Database"}, "values": {"sites": {"C1": {"Vzz_1e21_V_per_m2": -3.43, "asymmetry": 0.04}, "C2": {"Vzz_1e21_V_per_m2": 2.54, "asymmetry": 0.29}, "C3": {"Vzz_1e21_V_per_m2": -1.86, "asymmetry": 0.3}, "C4": {"Vzz_1e21_V_per_m2": -2.61, "asymmetry": 0.81}, "C5": {"Vzz_1e21_V_per_m2": -2.67, "asymmetry": 0.29}, "C6": {"Vzz_1e21_V_per_m2": 1.92, "asymmetry": 0.36}, "C7": {"Vzz_1e21_V_per_m2": 2.42, "asymmetry": 0.2}, "C8": {"Vzz_1e21_V_per_m2": 4.63, "asymmetry": 0.05}, "C9": {"Vzz_1e21_V_per_m2": -3.53, "asymmetry": 0.13}, "C10": {"Vzz_1e21_V_per_m2": 3.06, "asymmetry": 0.07}, "C11": {"Vzz_1e21_V_per_m2": -1.61, "asymmetry": 0.06}, "C12": {"Vzz_1e21_V_per_m2": 2.48, "asymmetry": 0.28}, "C13": {"Vzz_1e21_V_per_m2": 3.06, "asymmetry": 0.34}, "C14": {"Vzz_1e21_V_per_m2": -3.47, "asymmetry": 0.06}, "C15": {"Vzz_1e21_V_per_m2": 3.19, "asymmetry": 0.28}, "H1": {"Vzz_1e21_V_per_m2": 2.78, "asymmetry": 0.08, "isotope": "2H", "quadrupole_coupling_size_MHz": 0.192, "highest_NQR_line_MHz": 0.148}, "H2": {"Vzz_1e21_V_per_m2": 2.71, "asymmetry": 0.09, "isotope": "2H", "quadrupole_coupling_size_MHz": 0.187, "highest_NQR_line_MHz": 0.145}, "H3": {"Vzz_1e21_V_per_m2": 2.79, "asymmetry": 0.1, "isotope": "2H", "quadrupole_coupling_size_MHz": 0.193, "highest_NQR_line_MHz": 0.15}, "H4": {"Vzz_1e21_V_per_m2": 2.83, "asymmetry": 0.08, "isotope": "2H", "quadrupole_coupling_size_MHz": 0.195, "highest_NQR_line_MHz": 0.15}, "H5": {"Vzz_1e21_V_per_m2": 2.79, "asymmetry": 0.1, "isotope": "2H", "quadrupole_coupling_size_MHz": 0.193, "highest_NQR_line_MHz": 0.15}, "H6": {"Vzz_1e21_V_per_m2": 2.66, "asymmetry": 0.09, "isotope": "2H", "quadrupole_coupling_size_MHz": 0.184, "highest_NQR_line_MHz": 0.142}, "H7": {"Vzz_1e21_V_per_m2": 2.9, "asymmetry": 0.05, "isotope": "2H", "quadrupole_coupling_size_MHz": 0.201, "highest_NQR_line_MHz": 0.153}, "H8": {"Vzz_1e21_V_per_m2": 2.89, "asymmetry": 0.06, "isotope": "2H", "quadrupole_coupling_size_MHz": 0.2, "highest_NQR_line_MHz": 0.153}, "H9": {"Vzz_1e21_V_per_m2": 2.82, "asymmetry": 0.05, "isotope": "2H", "quadrupole_coupling_size_MHz": 0.195, "highest_NQR_line_MHz": 0.149}, "H10": {"Vzz_1e21_V_per_m2": 2.8, "asymmetry": 0.06, "isotope": "2H", "quadrupole_coupling_size_MHz": 0.194, "highest_NQR_line_MHz": 0.148}, "O": {"Vzz_1e21_V_per_m2": 17.1, "asymmetry": 0.71, "isotope": "17O", "quadrupole_coupling_size_MHz": 10.6, "highest_NQR_line_MHz": 2.95}, "N1": {"Vzz_1e21_V_per_m2": -8.35, "asymmetry": 0.08, "Vzz_axis": "towards a neighbouring C", "isotope": "14N", "quadrupole_coupling_size_MHz": 4.13, "highest_NQR_line_MHz": 3.17}, "N2": {"Vzz_1e21_V_per_m2": -8.25, "asymmetry": 0.18, "Vzz_axis": "towards a neighbouring C", "isotope": "14N", "quadrupole_coupling_size_MHz": 4.08, "highest_NQR_line_MHz": 3.25}, "S": {"Vzz_1e21_V_per_m2": -22.0, "asymmetry": 0.84, "isotope": "33S", "quadrupole_coupling_size_MHz": 36.9, "highest_NQR_line_MHz": 20.5}}}, "ground_state": {"method": "r²SCAN+rVV10", "program": "dft", "energy_above_hull_meV_per_atom": 295, "magnetic_order": "none"}, "notes_on_the_results": {"notes": ["By Löwdin's projections, N1's p orbital along the axis of Vzz holds 1.49 electrons, and the two across it 1.09 each on average; N2's p orbital along the axis of Vzz holds 1.49 electrons, and the two across it 1.10 each on average. These counts move charge from anions to cations, so they compare only between sites with like neighbours, and to about 0.03 electron. In our tests such counts followed large changes of a gradient, but not always those of about 10%.", "Where the asymmetry is near 1, Vzz's sign and axis say little.", "The remaining notes are on the crystal's structure and ground state.", "Its volume ends 8% smaller than in the measured structure from which it began. The calculation leaves out thermal and zero-point expansion."]}, "run_times": {"this_property": ["r²SCAN+rVV10 single point with electric field gradients (58 atoms, 75 k-points): 16 s on 16 vCPUs (AMD EPYC).", "r²SCAN+rVV10 single point (58 atoms, 75 k-points): 58 s on 16 vCPUs (Intel Xeon).", "Together these used 20 vCPU-minutes."]}}